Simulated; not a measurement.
{"material": "Fd-3m LiGa(111) on Pm-3m ThTe(110)", "family": "joints between two conductors", "design": {"substrate": "ThTe", "film": "LiGa", "fit": 1}, "method": "One abrupt interface between two stoichiometric slabs in vacuum, at 0 K, with the film strained to the substrate. Indices are on the axes of each space group's standard setting. Each crystal was relaxed beforehand in r²SCAN+rVV10 in VASP. The learned potential PET-MAD ranked its faces and endings, and with D3 chose the arrangement, and but for magnetic metals and some other magnets set the film's thinning and inner displacements and each slab's far face, which DFT holds as they are. r²SCAN+rVV10 in our DFT code (PAW, 480 eV, dipole correction) relaxed up to 6 Å on each side of the interface, and the same atoms of each slab alone, for up to three pairs of endings. The values are those of the pair with the highest work of separation less the cost of its two cuts, which is the potential's less what the bare slabs gain in DFT.", "check_against_measurements": {"summary": "The works were compared with published values for 30 pairs. The 6 pairs of solid elements, whose values rest on estimated surface energies, were 0.27 J/m² off (root mean square), but the 24 of a metal on a carbide, nitride or boride, mostly measured as liquid drops and then raised by 28% (the median by which the solid metals' calculated surface energies exceed their liquids' measured surface tensions), were 1.3 J/m² too high on average, and their differences hardly beat predicting none (1.15 against 1.26 J/m²). The work functions of 41 faces, nearly all of elements, were 0.31 eV off, and 0.11 eV too low on average. Works between other compounds, and the distance, are unchecked. About a fifth of the library was added after this comparison: most of its magnets, ordered alloys and semimetals, every crystal of over 24 atoms, and those with Pr, Nd or a noble gas.", "properties": {"work of separation": {"bar": "missed, with an error in a change of 1.18 J/m², against a bar of 0.45 and 1.44 for predicting no change", "least_change_taken_as_resolved": "1.45 J/m²"}, "contact potential": {"bar": "missed, with an error in a change of 0.41 eV, against a bar of 0.30 and 0.82 for predicting no change", "least_change_taken_as_resolved": "0.45 eV"}}}, "warnings": ["Nothing tests how far the two crystals would react in time, or whether this interface could be grown. Other faces, endings or oxygen contents can give very different values."], "substrate": {"formula": "ThTe", "space_group": "Pm-3m", "lattice_lengths_A": [3.852, 3.852, 3.852], "face": "(110)", "cells_in_the_ending": 1, "outer_planes_before_relaxing": "ThTe, ThTe at 2.7 Å", "on_the_relaxed_bare_face": "each element's outermost atom lies at a depth of 0.0 Å for Te and 0.3 Å for Th", "bare_work_function_eV": 2.62}, "film": {"formula": "LiGa", "space_group": "Fd-3m", "lattice_lengths_A": [6.139, 6.139, 6.139], "face": "(111)", "cells_in_the_ending": 1, "outer_planes_before_relaxing": "Li, Ga at 0.9 Å, Ga at 1.8 Å, Li at 2.7 Å", "on_the_relaxed_bare_face": "each element's outermost atom lies at a depth of 0.0 Å for Li and 1.1 Å for Ga", "note": "The lattice lengths are the unstrained crystal's, and the bare levels the strained film's.", "bare_work_function_eV": 3.19}, "fit": "5 cells of LiGa(111) on 4 of ThTe(110), with [1-21] along [001], in 83.9 Å² and 120 atoms; the film is strained by +2.5% and +0.4% in the plane and −0.1% along its normal", "values": {"work_of_separation_J_per_m2": 1.23, "shortest_distance_across_A": 2.61, "contact_potential_eV": 0.58}, "standard_errors": {}, "definitions": {"work_of_separation_J_per_m2": "The energy to part the interface into two relaxed slabs, with the film still strained.", "shortest_distance_across_A": "The shortest distance between an atom of the substrate and one of the film.", "contact_potential_eV": "The film's work function less the substrate's, on the bare faces that join."}, "search": ["the learned potential PET-MAD, with D3's dispersion, relaxed 32 placings, and has a work of separation of 1.23 J/m² for this one", "ThTe ends, before relaxing and in one cell of its face, in ThTe, ThTe at 2.7 Å", "LiGa ends, before relaxing and in one cell of its face, in Li, Ga at 0.9 Å, Ga at 1.8 Å, Li at 2.7 Å"], "other_endings": [], "bonding": "shortest distance across 2.61 Å (Li–Te, the film's atom first); contacts within 1.17 times their covalent radii and 0.7 Å of both atoms' shortest: Li–Te 4.8 per nm² at 2.61–2.79 Å, Li–Th 7.1 per nm² at 3.08–3.37 Å, Ga–Th 7.1 per nm² at 3.17–3.63 Å", "structure": {"cell_A": [[-7.704, 0.0, 0.0], [-3.852, -10.895, 0.0], [0.0, 0.0, 40.32]], "symbols": "Th Te Th Te Th Te Th Te Th Te Th Te Th Te Th Te Th Te Th Te Th Te Th Te Th Te Th Te Th Te Th Te Th Te Th Te Th Te Th Te Li Ga Ga Li Li Ga Ga Li Li Ga Ga Li Li Ga Ga Li Li Ga Ga Li Li Ga Ga Li Li Ga Ga Li Li Ga Ga Li Li Ga Ga Li Li Ga Ga Li Li Ga Ga Li Li Ga Ga Li Li Ga Ga Li Li Ga Ga Li Li Ga Ga Li Li Ga Ga Li Li Ga Ga Li Li Ga Ga Li Li Ga Ga Li Li Ga Ga Li", "substrate_atoms": 40, "positions_from_the_learned_potential_A": [[-7.72, -5.44, 7.17], [-5.79, -2.72, 6.83], [-7.71, -2.72, 9.65], [-5.78, -5.45, 9.71], [-7.7, -5.45, 12.39], [-5.78, -2.72, 12.39], [-7.69, -2.73, 15.05], [-5.75, -5.45, 15.11], [-7.69, -5.43, 17.81], [-5.76, -2.69, 17.72], [-3.87, -5.44, 7.17], [-1.94, -2.72, 6.83], [-3.86, -2.72, 9.65], [-1.93, -5.45, 9.71], [-3.85, -5.45, 12.39], [-1.93, -2.72, 12.39], [-3.87, -2.71, 15.08], [-9.61, -5.45, 15.11], [-3.84, -5.47, 17.81], [-1.93, -2.73, 17.63], [-7.72, -10.89, 7.17], [-5.79, -8.16, 6.83], [-7.71, -8.17, 9.65], [-5.78, -10.89, 9.71], [-3.85, 0.0, 12.39], [-5.78, -8.17, 12.39], [-7.72, -8.19, 15.08], [-1.94, -0.0, 15.1], [-7.46, -10.89, 18.53], [-5.77, -8.17, 17.63], [-3.87, -10.89, 7.17], [-9.64, -8.16, 6.83], [-3.86, -8.17, 9.65], [-9.64, -10.89, 9.71], [0.0, 0.0, 12.39], [-9.63, -8.17, 12.39], [-3.84, -8.17, 15.05], [-5.76, -0.0, 15.06], [-7.69, -0.01, 17.69], [-9.61, -8.23, 17.73], [-9.36, -10.88, 33.49], [-6.8, -2.17, 32.47], [-4.24, -10.89, 31.76], [-9.39, -10.89, 30.77], [-6.85, -2.17, 29.82], [-4.29, -10.89, 28.96], [-9.43, -10.89, 28.06], [-6.86, -2.17, 27.18], [-4.3, -10.89, 26.29], [-9.44, -10.89, 25.41], [-6.89, -2.17, 24.5], [-4.29, -10.89, 23.51], [-9.37, -10.88, 22.89], [-6.93, -2.18, 21.81], [-4.55, -10.89, 20.82], [-1.67, -2.37, 20.18], [-1.65, -2.17, 33.49], [-2.95, -4.35, 32.47], [-4.24, -2.17, 31.76], [-1.68, -2.17, 30.77], [-3.0, -4.35, 29.82], [-4.29, -2.17, 28.96], [-1.73, -2.17, 28.06], [-3.01, -4.35, 27.18], [-4.3, -2.17, 26.29], [-1.73, -2.17, 25.41], [-3.01, -4.35, 24.5], [-4.31, -2.2, 23.65], [-1.77, -2.18, 22.76], [-3.05, -4.29, 21.76], [-4.28, -2.02, 20.98], [-5.72, -3.99, 20.15], [-9.36, -6.53, 33.49], [-10.65, -8.71, 32.47], [-4.24, -6.53, 31.76], [-9.39, -6.53, 30.77], [-10.7, -8.71, 29.82], [-4.29, -6.53, 28.96], [-9.43, -6.53, 28.06], [-10.72, -8.71, 27.18], [-4.3, -6.53, 26.29], [-9.44, -6.53, 25.41], [-10.74, -8.72, 24.5], [-4.28, -6.54, 23.58], [-9.45, -6.48, 22.71], [-3.08, -8.71, 21.82], [-4.35, -6.37, 20.9], [-5.52, -8.51, 20.18], [-5.51, -4.35, 33.49], [-6.8, -6.53, 32.47], [-8.09, -4.35, 31.76], [-5.54, -4.35, 30.77], [-6.85, -6.53, 29.82], [-8.14, -4.35, 28.96], [-5.58, -4.35, 28.06], [-6.86, -6.53, 27.18], [-8.15, -4.35, 26.29], [-5.58, -4.35, 25.41], [-6.86, -6.53, 24.5], [-8.14, -4.34, 23.57], [-5.59, -4.4, 22.72], [-6.9, -6.59, 21.76], [-8.21, -4.52, 20.89], [-9.58, -6.92, 20.15], [-5.51, -8.71, 33.49], [-6.8, -10.89, 32.47], [-8.09, -8.71, 31.76], [-5.54, -8.71, 30.77], [-6.85, -10.89, 29.82], [-8.14, -8.71, 28.96], [-5.58, -8.71, 28.06], [-6.86, -10.89, 27.18], [-8.15, -8.71, 26.29], [-5.58, -8.71, 25.41], [-6.86, -10.89, 24.55], [-8.16, -8.68, 23.65], [-5.64, -8.7, 22.76], [-6.89, -10.89, 21.93], [-8.12, -8.86, 21.0], [-9.78, -10.88, 20.51]], "relaxed_positions_A": [[-7.72, -5.44, 7.17], [-5.79, -2.72, 6.83], [-7.71, -2.72, 9.65], [-5.78, -5.45, 9.71], [-7.7, -5.45, 12.39], [-5.78, -2.72, 12.39], [-7.69, -2.72, 15.11], [-5.76, -5.45, 15.11], [-7.68, -5.42, 17.88], [-5.76, -2.71, 17.75], [-3.87, -5.44, 7.17], [-1.94, -2.72, 6.83], [-3.86, -2.72, 9.65], [-1.93, -5.45, 9.71], [-3.85, -5.45, 12.39], [-1.93, -2.72, 12.39], [-3.85, -2.72, 15.12], [-9.61, -5.44, 15.11], [-3.83, -5.48, 17.88], [-1.91, -2.73, 17.67], [-7.72, -10.89, 7.17], [-5.79, -8.16, 6.83], [-7.71, -8.17, 9.65], [-5.78, -10.89, 9.71], [-3.85, 0.0, 12.39], [-5.78, -8.17, 12.39], [-7.7, -8.18, 15.12], [-1.92, -0.0, 15.09], [-7.53, -10.89, 18.41], [-5.76, -8.17, 17.67], [-3.87, -10.89, 7.17], [-9.64, -8.16, 6.83], [-3.86, -8.17, 9.65], [-9.64, -10.89, 9.71], [0.0, 0.0, 12.39], [-9.63, -8.17, 12.39], [-3.83, -8.17, 15.11], [-5.77, 0.0, 15.1], [-7.69, -0.0, 17.85], [-9.62, -8.19, 17.74], [-9.38, -10.89, 33.58], [-6.82, -2.17, 32.56], [-4.26, -10.89, 31.86], [-9.41, -10.89, 30.87], [-6.87, -2.17, 29.91], [-4.31, -10.89, 29.05], [-9.45, -10.89, 28.16], [-6.88, -2.17, 27.27], [-4.32, -10.89, 26.39], [-9.46, -10.89, 25.51], [-6.91, -2.18, 24.57], [-4.36, -10.89, 23.63], [-9.45, -10.89, 22.97], [-6.97, -2.15, 21.83], [-4.54, -10.89, 20.93], [-1.74, -2.32, 20.25], [-1.67, -2.17, 33.58], [-2.97, -4.35, 32.56], [-4.26, -2.17, 31.86], [-1.7, -2.17, 30.87], [-3.01, -4.35, 29.91], [-4.31, -2.17, 29.05], [-1.74, -2.17, 28.16], [-3.03, -4.35, 27.27], [-4.32, -2.17, 26.39], [-1.75, -2.17, 25.51], [-3.04, -4.35, 24.59], [-4.33, -2.19, 23.72], [-1.81, -2.2, 22.83], [-3.11, -4.3, 21.79], [-4.32, -2.01, 21.03], [-5.76, -4.0, 20.21], [-9.38, -6.53, 33.58], [-10.67, -8.71, 32.56], [-4.26, -6.53, 31.86], [-9.41, -6.53, 30.87], [-10.72, -8.71, 29.91], [-4.31, -6.53, 29.05], [-9.45, -6.53, 28.16], [-10.73, -8.71, 27.27], [-4.32, -6.53, 26.39], [-9.46, -6.53, 25.51], [-10.76, -8.71, 24.58], [-4.34, -6.51, 23.63], [-9.5, -6.52, 22.79], [-3.12, -8.71, 21.84], [-4.43, -6.34, 20.92], [-5.59, -8.56, 20.25], [-5.52, -4.35, 33.58], [-6.82, -6.53, 32.56], [-8.11, -4.35, 31.86], [-5.55, -4.35, 30.87], [-6.87, -6.53, 29.91], [-8.16, -4.35, 29.05], [-5.6, -4.35, 28.16], [-6.88, -6.53, 27.27], [-8.17, -4.35, 26.39], [-5.6, -4.35, 25.51], [-6.89, -6.54, 24.59], [-8.19, -4.38, 23.64], [-5.66, -4.37, 22.79], [-6.96, -6.58, 21.79], [-8.29, -4.54, 20.92], [-9.62, -6.89, 20.21], [-5.52, -8.71, 33.58], [-6.82, -10.89, 32.56], [-8.11, -8.71, 31.86], [-5.55, -8.71, 30.87], [-6.87, -10.89, 29.91], [-8.16, -8.71, 29.05], [-5.6, -8.71, 28.16], [-6.88, -10.89, 27.27], [-8.17, -8.71, 26.39], [-5.6, -8.71, 25.51], [-6.89, -10.89, 24.66], [-8.18, -8.71, 23.73], [-5.67, -8.69, 22.83], [-6.94, -10.89, 22.0], [-8.17, -8.88, 21.03], [-9.75, -10.88, 20.55]], "largest_force_eV_per_A": 0.018}, "run_times": ["structure search with the learned potential PET-MAD and D3 (120 atoms): 117 s on 16 vCPUs (AMD EPYC).", "r²SCAN+rVV10 relaxation of a slab in our DFT code, 3 runs (40 to 120 atoms): 114 to 313 s each on 16 vCPUs (Intel Xeon).", "r²SCAN+rVV10 single point of a slab in our DFT code, 3 runs (40 to 120 atoms): 100 to 620 s each on 16 vCPUs (Intel Xeon)."]}